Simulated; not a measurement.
{"formula": "Y2AuTe", "space_group": "Cmcm", "property": "orbital make-up of the electronic states", "method": {"name": "r²SCAN+rVV10, with Löwdin's projections of the states", "program": "our DFT code", "known_error": "In our tests on 61 crystals, our DFT code and VASP agreed within 0.05 eV on a centre and 1 point on a share nine times in ten, but another choice of orbitals often changes a share by 10 to 60% of itself, and typically moves a centre by 0.1 eV, or by 0.3 for an early metal's d and 0.7 for a metal's p."}, "notes": ["Our DFT code projects the states on free atoms' orbitals, made orthogonal by Löwdin's method, and our own script averages over energy, so counts and shares are approximate.", "A shell's centre is the mean energy of the middle 80% of its filled states, over all its element's atoms, and its marks are the means around their 10% and 90% points. Its count includes its share of the bonds, so a formally empty shell has one too.", "Energies are from the Fermi level, and states are counted down to −12 eV, or −17 for Y 4d, Te 5s and Te 5p. A shell may have gaps between its marks, so its centre is a mean and needn't be a level. Weight in a distant band can pull a mark far out, and the centre too.", "Densities of states are of both spins, and are converged to about 5%, except beside narrow peaks and in dips. Those at the Fermi level are averaged over about 0.1 eV, so beside a steep edge they take in its tail.", "The rest of the states lies in shells that aren't named, such as most elements' outer s, or in no orbital, as between the atoms. Most metals' empty p shells aren't projected on, so their neighbours' counts and shares take in part of that weight.", "The d shell of Y is wide enough to take in part of the neighbours' states, so its weight in the filled states and at the Fermi level can be too high.", "These states are calculated without spin–orbit coupling, which would split Au 5d and Te 5p."], "values": {"filled_shells": {"Y 4d": {"electrons_per_atom": 2.1, "centre_eV": -2.63, "lower_mark_eV": -6.7, "upper_mark_eV": -0.3}, "Au 5d": {"electrons_per_atom": 9.5, "centre_eV": -5.03, "lower_mark_eV": -5.8, "upper_mark_eV": -4.2}, "Te 5s": {"electrons_per_atom": 1.6, "centre_eV": -12.45, "lower_mark_eV": -12.9, "upper_mark_eV": -11.6}, "Te 5p": {"electrons_per_atom": 4.6, "centre_eV": -4.1, "lower_mark_eV": -5.5, "upper_mark_eV": -2.8}}, "states_at_the_fermi_level_per_eV_per_atom": 0.48, "mean_states_per_eV_per_atom_in_ranges_from_the_fermi_level": {"−1.5 to 0 eV": 0.47, "−0.3 to 0 eV": 0.56, "0 to 0.3 eV": 0.46, "0 to 1.5 eV": 0.73}, "shares_at_the_fermi_level_percent": {"Y 4d": 71, "Te 5p": 4, "Au 5d": 3, "the rest": 22}, "states_at_the_fermi_level_per_eV_per_atom_of_its_element": {"Y 4d": 0.67, "Au 5d": 0.057, "Te 5s": 0.007, "Te 5p": 0.073}}, "structure": {"cell": {"a": 4.046, "b": 23.439, "c": 4.452}, "sites": [["Y", "4c", 0, 0.0598, 0.25], ["Y", "4c", 0, 0.3324, 0.25], ["Au", "4c", 0, 0.457, 0.25], ["Te", "4c", 0, 0.1944, 0.25]], "relaxed_in": "r²SCAN+rVV10", "starting_structure": "a calculated one from the Alexandria database"}, "ground_state": {"method": "r²SCAN+rVV10", "program": "our DFT code", "energy_above_hull_meV_per_atom": 25, "magnetic_order": "none"}, "notes_on_the_results": {"notes": ["Within 1.5 eV of the Fermi level the density of states, per eV and atom and averaged over about 0.1 eV, is highest (1.08) at +1.45 eV. Within 1.5 eV of the Fermi level it is lowest (0.13) at the lower end of that range."]}, "run_times": {"this_property": ["Our DFT code, r²SCAN+rVV10 single point with density of states (8 atoms, 648 k-points, 4,335-point k-mesh for the density of states): 53 s on 16 vCPUs (AMD EPYC)."]}}